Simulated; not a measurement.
{"formula": "CsScH2As2O8", "space_group": "P2_1/c", "property": "relaxed structure and formation energy", "method": {"name": "r²SCAN", "program": "dft", "known_error": "On oxides and halides in our tests, it missed measured formation enthalpies by 0.07 eV per atom and volumes by 1% on average. Its competing phases and elements may have used any of our builds. Put on one zero, their energies agreed within 0.13 meV per atom in nine of ten, but about one magnetic run in fifty ended in another state."}, "notes": ["The hull is built from a list of measured and predicted phases of these elements, in the same method. Most of those were relaxed by a learned potential and then loosely by DFT, which in a few left the potential's cell as it was.", "In our tests the cohesive energies of 22 transition metals missed by 0.4 eV per atom on average, and a compound carries its elements' errors in proportion.", "A label such as H1 counts that element's sites, in the structure's order.", "The gap in r²SCAN is typically 20 to 30% too narrow, by our tests."], "values": {"formation_energy_eV_per_atom": -1.919, "energy_above_hull_meV_per_atom": 0, "cohesive_energy_eV_per_atom": 4.62, "band_gap_eV": 4.79, "gap_is_direct": true, "least_direct_gap_eV": 4.79, "density_g_per_cm3": 3.89, "volume_Å3_per_atom": 13.96, "magnetic_order": "none", "dimensions_of_bonding": 3, "is_polar": false, "nearest_neighbours_Å": {"H–O": 0.98, "As–O": 1.66, "Sc–O": 2.07, "Cs–O": 3.05}, "neighbours": {"Cs": "13 O at 3.05 to 3.82 Å [1 more O at 4.07 Å]", "Sc": "6 O at 2.07 to 2.16 Å [ScO₆ octahedron, angles 84 to 96°]", "H1": "1 O at 0.98 Å, facing 1 O at 2.06 Å (O–H···O 146°)", "H2": "1 O at 1.00 Å, facing 1 O at 1.67 Å (O–H···O 173°)", "As1 and As2": "4 O at 1.66 to 1.75 Å [AsO₄ tetrahedron, angles 100 to 114°]", "O1, O3 and O4": "1 As at 1.66 to 1.67 Å, 1 Sc at 2.08 to 2.10 Å (As–O–Sc 130 to 147°) and 1 Cs at 3.05 to 3.14 Å", "O2": "1 As at 1.68 Å, 1 Sc at 2.11 Å (As–O–Sc 135°) and 1 Cs at 3.82 Å", "O5 and O6": "1 H at 0.98 to 1.00 Å, 1 As at 1.75 Å and 3 Cs at 3.22 to 3.61 Å", "O7": "1 As at 1.66 Å and 1 Sc at 2.07 Å (As–O–Sc 153°)", "O8": "1 H at 1.67 Å (bonded to another atom), 1 As at 1.68 Å, 1 Sc at 2.16 Å (As–O–Sc 125°) and 1 Cs at 3.54 Å"}, "shortest_distances_of_other_pairs_Å": {"Cs–As": 3.78}, "lowest_mixture_of_other_formulas": [{"formula": "CsScAs2O7", "space_group": "P2_1/c", "share_of_atoms": 0.786, "formation_energy_eV_per_atom": -2.15, "structure_is_by_analogy": true}, {"formula": "H2O", "space_group": "Cmc2_1", "share_of_atoms": 0.214, "formation_energy_eV_per_atom": -1.045, "structure_is_from": "the Materials Project"}], "energy_above_that_mixture_meV_per_atom": -6}, "measured": ["Measured at an unlisted temperature: a = 5.546 Å, b = 9.375 Å, c = 15.034 Å and β = 95.16° (Schwendtner and Kolitsch, Acta Crystallographica C, 2004; COD 2014103). The relaxed volume is 0.4% larger. In the measured cell, the relaxed fractional coordinates put every atom but H within 0.05 Å of its measured place, and every H within 0.28 Å. A measured place of H is often rough, above all where it was found with X-rays, which hardly see H and put it too near the atom that it is bonded to.", "Measured: volume 13.90 Å³/atom (293 K, diffraction)."], "structure": {"cell": {"a": 5.559, "b": 9.405, "c": 15.026, "beta": 95.66}, "sites": [["Cs", "4e", 0.2338, 0.0048, 0.3925], ["Sc", "4e", 0.2459, 0.0351, 0.8466], ["H", "4e", 0.243, 0.7076, 0.5378], ["H", "4e", 0.3279, 0.1916, 0.6718], ["As", "4e", 0.2143, 0.1499, 0.0595], ["As", "4e", 0.2785, 0.7503, 0.1892], ["O", "4e", 0.0713, 0.6308, 0.7123], ["O", "4e", 0.0749, 0.6141, 0.4241], ["O", "4e", 0.229, 0.5914, 0.2327], ["O", "4e", 0.2418, 0.1794, 0.9518], ["O", "4e", 0.2579, 0.7072, 0.0753], ["O", "4e", 0.2809, 0.183, 0.6062], ["O", "4e", 0.4102, 0.0317, 0.1063], ["O", "4e", 0.4374, 0.1955, 0.7792]], "relaxed_in": "r²SCAN", "before_relaxation": {"source": "a measured one from the Crystallography Open Database", "space_group": "P2_1/c", "cell": {"a": 5.546, "b": 9.375, "c": 15.034, "beta": 95.16}, "sites": [["Cs", "4e", 0.2332, 0.0028, 0.3923], ["Sc", "4e", 0.246, 0.0357, 0.8464], ["H", "4e", 0.279, 0.721, 0.548], ["H", "4e", 0.31, 0.182, 0.658], ["As", "4e", 0.2162, 0.151, 0.0603], ["As", "4e", 0.2778, 0.7484, 0.1894], ["O", "4e", 0.066, 0.635, 0.7122], ["O", "4e", 0.0727, 0.615, 0.4212], ["O", "4e", 0.2294, 0.5894, 0.2322], ["O", "4e", 0.2416, 0.1793, 0.9531], ["O", "4e", 0.261, 0.7074, 0.076], ["O", "4e", 0.2809, 0.1824, 0.6051], ["O", "4e", 0.4134, 0.0341, 0.1067], ["O", "4e", 0.442, 0.1947, 0.7792]]}}, "notes_on_the_results": {"notes": ["DFT reaches this structure both by itself and after a learned potential has taken the relaxation's first steps. No distortion of lower symmetry was looked for, except any that an order of spins or orbitals brings, so the crystal may be unstable against one.", "Through its 6 O, Sc shares corners with 6 As. Through its 4 O, each As shares corners with 3 Sc. That count leaves out Cs.", "The formation energy is relative to bcc Cs, hcp Sc (ferromagnetic in r²SCAN, unlike the real metal; the moments lower that metal by about 40 meV per Sc atom), H₂ molecules, black As (not its usual form) and O₂ molecules.", "Another structure of this formula, one from the Materials Project in space group P-1, lies 1 meV per atom below the crystal, which counts as a tie, and its volume is about 2% larger.", "The relaxed crystal is itself among the listed phases, one from the Materials Project, and the Materials Project or the COD lists a sample in its space group.", "No moments survive from a start with parallel spins.", "The band gap is direct, at Γ."]}, "run_times": {"relaxation_and_ground_state": ["The learned potential PET-MAD, first guess at the structure, which DFT may not use (56 atoms): 18 s on 4 vCPUs (AMD EPYC).", "r²SCAN single point, 3 runs (56 atoms): from 18 s to 28 s (both of those: 16 k-points, spin-polarised) on 16 vCPUs, summing to 66 s.", "r²SCAN relaxation, 2 runs (56 atoms): 18 s (12 k-points, 8 steps) and 21 s (16 k-points, 6 steps) on 16 vCPUs.", "r²SCAN single point with band energies, 2 runs (56 atoms, 16 k-points): 11 s (bands at 5 k-points) and 32 s (bands at 62 k-points) on 16 vCPUs (AMD EPYC).", "Together these used 41 vCPU-minutes."]}}